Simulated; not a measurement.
{"formula": "BaCaTi2N4", "space_group": "P4mm", "property": "Bader charges", "method": {"name": "r²SCAN, with Bader's analysis of the density", "program": "our DFT code", "known_error": "In our tests on over 100 crystals, our DFT code's and VASP's mean charges of an element differed by 0.01 e in the median, and by about 0.3 e at most, in perchlorates, where our DFT code's match a calculation with all the electrons."}, "notes": ["Sites are numbered by element in the order of the structure's list, and are given only where an element's atoms differ by 0.05 e or more.", "A Bader charge is not an oxidation state: in a salt it's usually smaller, and in an alloy it also counts how the atoms share the space.", "Our own script averages the atoms' charges, and gives any maximum of the density on a bond between two like atoms of a non-metal or metalloid to those atoms."], "structure": {"cell": {"a": 3.898, "c": 7.773}, "sites": [["Ba", "1a", 0, 0, 0], ["Ca", "1b", 0.5, 0.5, 0.3236], ["Ti", "1a", 0, 0, 0.5742], ["Ti", "1b", 0.5, 0.5, 0.744], ["N", "1a", 0, 0, 0.3398], ["N", "1b", 0.5, 0.5, 0.979], ["N", "2c", 0.5, 0, 0.6577]], "relaxed_in": "r²SCAN", "starting_structure": "a calculated one from the Open Quantum Materials Database"}, "values": {"mean_charges_e": {"Ba": 1.37, "Ca": 1.53, "Ti": 1.97, "N": -1.71}, "charges_of_unlike_sites_e": {"N1": -1.76, "N2": -1.67, "N3": -1.71}, "mean_basin_volumes_Å3": {"Ba": 22.9, "Ca": 14.1, "Ti": 7.9, "N": 16.3}}, "ground_state": {"method": "r²SCAN", "program": "our DFT code", "energy_above_hull_meV_per_atom": 49, "magnetic_order": "none"}, "notes_on_the_results": {"notes": ["The remaining notes are on the crystal's structure and ground state.", "At its size, the gap in r²SCAN is typically 20 to 40% too narrow, by our tests, and can be under half the real one."]}, "run_times": {"this_property": ["Our DFT code, r²SCAN single point with Bader charges (8 atoms, 300 k-points): 13 s on 4 vCPUs (AMD EPYC)."]}}